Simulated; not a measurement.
{"material": "amorphous SiO₂/largely crystalline HfO₂ with an oxide layer of 75% Ca and 25% Sn", "family": "dipole layers between amorphous silica and largely crystalline hafnia", "design": {"dopant": "Sn", "codopant": "Ca", "share": 75}, "added_cations_1e14_per_cm2": {"Ca": 5.44, "Sn": 1.81}, "method": "Learned potentials made this structure. NEP89 quenched the two films, and PET-MAD relaxed them, and then, with every mass set to 25 u, melted the middle of the stack at 5000 K, held it at 3200 K for 4.5 ps, cooled it to 1400 K in 9 ps and then to 100 K, and relaxed it. r²SCAN at 500 eV (PAW, Γ point, dipole correction) then relaxed it for up to 12 steps, towards 0.12 eV/Å. Atoms tagged 0 stayed where the potentials put them, and those tagged 2 moved as one body. The undoped stacks' and crystalline oxides' values were calculated beforehand in the DFT code, with the same PAW files. A threshold shift is the vacuum step of a blank, which is the same stack with a layer of HfO₂, less this stack's.", "check_against_measurements": "This method missed its check: for six elements, differences between mean shifts were 0.32 V off, where 0.25 was allowed and predicting no change gives 0.44. That supports a large change's direction, and not its size. The other quantities are unchecked. No measured shift was compared for Ca. No measured shift was compared for Sn.", "limits": "There is no silicon channel, gate metal or fixed charge, and the layer was put at the interface by hand. The potentials have no explicit long-range electrostatics. PET-MAD's energies favour large dipoles more than r²SCAN's do, so it probably exaggerates differences between layers. The slab's free faces can set its gap. The melt's height is fixed by an assumed volume for each oxide, which the added thickness mostly repeats.", "note": "This is one small glass. Its step scatters from glass to glass by 0.6 to 1.2 V, depending on the layer, so only the mean of many is a prediction. A state's shares are as the DFT code divides it among the atoms, and another division would give other shares.", "zero_of_the_shifts": "The blank only adds HfO₂ to HfO₂, which should shift nothing, yet its vacuum step lies 0.26 ± 0.05 V from that of the stack with no layer, for an unknown cause. So the zero of these shifts is unsure by about that much, and those from the blank were mostly more negative than the measured ones.", "threshold_shift_of_all_cells_V": {"mean": -0.666, "standard_error": 0.08, "cells": 123, "mean_from_the_stack_with_no_layer": -0.394}, "r2SCAN": {"vacuum_step_hafnia_less_silica_eV": -0.14, "slab_gap_eV": 2.788, "highest_filled_state_shares": {"O": 0.95, "Si": 0.0, "Hf": 0.05, "Ca": 0.0, "Sn": 0.0}, "lowest_empty_state_shares": {"O": 0.61, "Si": 0.05, "Hf": 0.01, "Ca": 0.03, "Sn": 0.3}, "threshold_shift_V": -1.249, "largest_force_left_eV_per_angstrom": 0.1, "dopants": {"Ca": {"effective_coordination_number": 4.8, "oxygen_bond_angstrom": 2.342, "share_of_its_oxygens_on_Si": 0.6, "share_of_its_oxygens_on_Hf": 0.4}, "Sn": {"effective_coordination_number": 4.12, "oxygen_bond_angstrom": 1.985, "share_of_its_oxygens_on_Si": 0.33, "share_of_its_oxygens_on_Hf": 0.44}}, "Si_O_Si_bridges": 41, "oxygens_on_one_Si": 14, "O_O_bonds": 0}, "structure_from_the_learned_potentials": {"cell_angstrom": [10.5, 10.5, 29.0], "elements": "O O O Si O O Si Si O O O O O O Si O O Si Si O O O Si O O Si Si Si Si O O O Si Si O O O O O O O O O Si O Si O O O O O O Si Si Si O Si O Si O Si O O Si O Si Si O O O O O O O Hf O O O Hf O O O Hf O O O O Hf Hf Hf O Hf Hf Hf O Hf Hf O Hf O Hf Hf O O O Hf Hf O O O O O Hf O O O Hf O O O Hf Hf O Hf O Hf Hf O O O O O O O O O Hf O O O O O O O O Ca Ca Ca O O O O Ca Sn O Ca O O Ca O Sn O", "tags": "001010111011001110000110000011110101011110001100110011000111111100001100212122211211121222112121112111212212211112122212222121111112221122221212111111111111111111", "positions_angstrom": [[1.993, 1.491, 8.948], [4.124, 2.274, 7.552], [3.975, 6.792, 18.059], [9.264, 4.665, 6.027], [7.238, 9.059, 12.122], [5.684, 2.677, 5.52], [4.617, 9.566, 9.528], [1.718, 2.918, 12.499], [8.887, 8.742, 10.0], [8.797, 4.752, 7.582], [5.128, 7.658, 12.575], [0.623, 5.654, 9.601], [2.145, 7.383, 8.012], [10.11, 0.345, 8.704], [5.23, 4.229, 10.103], [1.74, 5.933, 16.835], [3.795, 3.628, 9.59], [0.971, 0.713, 7.941], [4.201, 2.12, 5.946], [4.209, 0.537, 5.584], [8.827, 8.846, 6.037], [0.755, 1.609, 12.823], [8.752, 10.121, 9.295], [0.707, 1.694, 6.658], [6.186, 9.282, 6.016], [2.077, 8.446, 6.779], [9.853, 7.606, 6.347], [4.667, 9.713, 6.404], [0.864, 0.048, 13.373], [2.958, 7.403, 11.383], [7.384, 6.502, 12.82], [6.472, 4.508, 9.076], [0.854, 7.152, 8.976], [8.731, 5.602, 13.094], [7.365, 2.613, 7.651], [5.898, 3.233, 11.181], [4.688, 10.034, 7.993], [3.1, 9.723, 10.092], [4.404, 0.802, 16.159], [0.895, 8.216, 10.205], [8.579, 4.089, 13.61], [10.065, 7.369, 7.973], [2.804, 2.816, 5.373], [7.881, 3.848, 8.568], [5.538, 0.01, 10.467], [6.84, 10.486, 11.416], [1.689, 9.894, 7.384], [1.978, 3.761, 7.65], [9.011, 3.756, 9.826], [4.838, 5.613, 10.838], [3.549, 8.567, 6.104], [7.71, 10.076, 8.04], [2.188, 8.778, 11.01], [10.234, 4.646, 10.532], [2.926, 2.761, 8.519], [8.186, 3.61, 5.354], [1.425, 3.113, 6.264], [5.05, 8.033, 9.879], [6.614, 7.909, 13.156], [6.499, 0.955, 12.698], [4.546, 7.142, 11.155], [9.52, 5.641, 11.629], [1.594, 9.542, 12.278], [3.255, 6.492, 16.607], [9.304, 6.249, 5.61], [7.235, 2.443, 6.029], [7.643, 9.903, 6.43], [7.726, 0.898, 5.738], [8.098, 0.599, 10.558], [0.776, 3.666, 11.336], [0.268, 4.088, 5.694], [0.856, 7.983, 5.795], [8.281, 4.812, 23.593], [9.312, 8.31, 20.008], [1.736, 3.059, 23.217], [9.368, 6.398, 17.87], [8.278, 1.312, 23.589], [0.265, 10.06, 21.832], [9.651, 8.309, 22.119], [4.125, 1.352, 19.86], [6.697, 2.808, 17.547], [0.263, 3.061, 21.83], [5.466, 8.347, 18.486], [3.134, 2.29, 11.985], [9.385, 4.766, 19.906], [2.988, 10.067, 21.634], [6.891, 8.361, 19.803], [1.737, 10.06, 23.22], [1.737, 6.558, 23.213], [6.988, 6.559, 23.221], [1.599, 10.468, 17.602], [2.817, 3.154, 19.454], [4.403, 8.312, 22.116], [2.581, 9.981, 19.565], [3.031, 8.312, 23.586], [8.157, 10.047, 19.438], [8.171, 6.633, 19.472], [6.595, 6.808, 17.774], [6.984, 3.059, 23.218], [8.296, 1.67, 15.098], [7.948, 3.033, 19.485], [0.089, 4.766, 18.021], [0.588, 1.311, 23.646], [1.798, 0.025, 14.684], [3.031, 4.809, 23.584], [9.651, 1.31, 22.118], [0.172, 1.329, 18.341], [5.84, 8.314, 23.646], [5.513, 3.059, 21.828], [4.17, 8.288, 20.079], [9.394, 1.366, 20.001], [9.329, 10.405, 17.902], [5.326, 1.268, 18.209], [2.99, 6.561, 21.63], [1.434, 2.984, 17.814], [5.516, 6.562, 21.831], [4.398, 1.309, 22.118], [0.59, 4.813, 23.643], [5.135, 2.814, 14.503], [8.239, 10.06, 21.635], [6.986, 10.06, 23.218], [9.649, 4.81, 22.118], [8.281, 8.31, 23.591], [5.76, 4.743, 17.583], [0.59, 8.307, 23.644], [2.703, 6.583, 19.661], [2.927, 9.945, 16.251], [9.298, 3.002, 17.918], [10.069, 4.457, 16.008], [3.227, 7.949, 15.862], [6.875, 4.775, 19.313], [8.238, 6.56, 21.635], [0.266, 6.559, 21.824], [5.839, 4.81, 23.643], [6.85, 1.284, 19.615], [1.559, 4.942, 19.45], [4.402, 4.81, 22.114], [5.837, 1.309, 23.644], [2.984, 3.056, 21.631], [3.03, 1.312, 23.594], [4.033, 4.803, 20.011], [8.235, 3.064, 21.634], [1.65, 8.246, 19.483], [5.517, 10.061, 21.825], [4.209, 5.287, 16.091], [8.139, 6.97, 16.021], [8.866, 1.825, 12.938], [3.316, 3.081, 15.756], [4.002, 9.821, 18.108], [7.118, 4.923, 16.088], [1.572, 1.284, 19.808], [6.519, 10.009, 17.738], [0.927, 5.55, 14.73], [8.367, 3.424, 15.88], [1.944, 3.801, 13.815], [9.569, 8.293, 11.972], [4.235, 3.132, 17.922], [9.829, 10.111, 13.363], [6.626, 0.214, 15.327], [9.597, 6.622, 14.02], [4.993, 2.403, 12.681], [6.779, 8.429, 14.653]]}, "structure_after_r2SCAN": {"cell_angstrom": [10.5, 10.5, 29.0], "elements": "O O O Si O O Si Si O O O O O O Si O O Si Si O O O Si O O Si Si Si Si O O O Si Si O O O O O O O O O Si O Si O O O O O O Si Si Si O Si O Si O Si O O Si O Si Si O O O O O O O Hf O O O Hf O O O Hf O O O O Hf Hf Hf O Hf Hf Hf O Hf Hf O Hf O Hf Hf O O O Hf Hf O O O O O Hf O O O Hf O O O Hf Hf O Hf O Hf Hf O O O O O O O O O Hf O O O O O O O O Ca Ca Ca O O O O Ca Sn O Ca O O Ca O Sn O", "tags": "001010111011001110000110000011110101011110001100110011000111111100001100212122211211121222112121112111212212211112122212222121111112221122221212111111111111111111", "positions_angstrom": [[1.993, 1.491, 8.948], [4.124, 2.274, 7.552], [3.813, 6.785, 17.87], [9.264, 4.665, 6.027], [7.205, 9.043, 12.066], [5.684, 2.677, 5.52], [4.6, 9.533, 9.516], [1.692, 2.855, 12.372], [8.879, 8.746, 9.99], [8.797, 4.752, 7.582], [5.055, 7.696, 12.514], [0.639, 5.64, 9.543], [2.145, 7.383, 8.012], [10.11, 0.345, 8.704], [5.238, 4.211, 10.088], [1.584, 5.939, 16.643], [3.792, 3.645, 9.572], [0.971, 0.713, 7.941], [4.201, 2.12, 5.946], [4.209, 0.537, 5.584], [8.827, 8.846, 6.037], [0.704, 1.55, 12.569], [8.747, 10.128, 9.296], [0.707, 1.694, 6.658], [6.186, 9.282, 6.016], [2.077, 8.446, 6.779], [9.853, 7.606, 6.347], [4.667, 9.713, 6.404], [0.811, 0.056, 13.266], [2.917, 7.329, 11.301], [7.289, 6.478, 12.655], [6.48, 4.522, 9.068], [0.854, 7.152, 8.976], [8.632, 5.573, 12.937], [7.365, 2.613, 7.651], [5.895, 3.173, 11.128], [4.688, 10.034, 7.993], [3.091, 9.695, 10.108], [4.357, 0.769, 15.965], [0.866, 8.218, 10.188], [8.47, 4.061, 13.407], [10.065, 7.369, 7.973], [2.804, 2.816, 5.373], [7.881, 3.848, 8.568], [5.528, -0.024, 10.43], [6.813, 10.474, 11.39], [1.689, 9.894, 7.384], [1.978, 3.761, 7.65], [9.022, 3.714, 9.79], [4.855, 5.577, 10.862], [3.549, 8.567, 6.104], [7.71, 10.076, 8.04], [2.168, 8.734, 11.001], [10.24, 4.637, 10.462], [2.926, 2.761, 8.519], [8.186, 3.61, 5.354], [1.425, 3.113, 6.264], [5.014, 7.986, 9.818], [6.56, 7.885, 13.067], [6.448, 0.929, 12.667], [4.515, 7.107, 11.107], [9.497, 5.644, 11.514], [1.569, 9.447, 12.292], [3.098, 6.496, 16.416], [9.304, 6.249, 5.61], [7.235, 2.443, 6.029], [7.643, 9.903, 6.43], [7.726, 0.898, 5.738], [8.077, 0.603, 10.547], [0.813, 3.671, 11.22], [0.268, 4.088, 5.694], [0.856, 7.983, 5.795], [8.09, 4.803, 23.408], [9.131, 8.301, 19.805], [1.546, 3.05, 23.032], [9.223, 6.394, 17.729], [8.088, 1.304, 23.403], [0.075, 10.051, 21.646], [9.461, 8.3, 21.933], [3.938, 1.34, 19.665], [6.569, 2.77, 17.303], [0.073, 3.052, 21.644], [5.319, 8.318, 18.318], [3.135, 2.245, 11.913], [9.209, 4.744, 19.73], [2.798, 10.058, 21.448], [6.706, 8.332, 19.654], [1.547, 10.051, 23.034], [1.547, 6.55, 23.027], [6.798, 6.55, 23.035], [1.505, 10.507, 17.411], [2.66, 3.159, 19.277], [4.213, 8.303, 21.93], [2.424, 9.983, 19.383], [2.841, 8.303, 23.4], [8.001, 10.025, 19.25], [7.989, 6.621, 19.301], [6.452, 6.776, 17.614], [6.794, 3.05, 23.032], [8.245, 1.644, 14.95], [7.782, 3.005, 19.336], [-0.088, 4.755, 17.876], [0.398, 1.302, 23.46], [1.749, 0.175, 14.56], [2.841, 4.8, 23.398], [9.461, 1.301, 21.932], [0.026, 1.314, 18.162], [5.65, 8.305, 23.46], [5.323, 3.05, 21.642], [3.992, 8.272, 19.888], [9.214, 1.343, 19.814], [9.179, 10.396, 17.711], [5.167, 1.248, 18.032], [2.799, 6.552, 21.444], [1.288, 2.981, 17.636], [5.325, 6.553, 21.646], [4.208, 1.3, 21.932], [0.4, 4.804, 23.458], [5.077, 2.951, 14.432], [8.049, 10.051, 21.449], [6.796, 10.051, 23.032], [9.459, 4.801, 21.933], [8.091, 8.301, 23.406], [5.598, 4.726, 17.39], [0.4, 8.298, 23.458], [2.53, 6.591, 19.476], [2.849, 9.952, 16.091], [9.14, 2.981, 17.764], [9.855, 4.448, 15.87], [3.09, 7.962, 15.682], [6.699, 4.722, 19.113], [8.047, 6.551, 21.45], [0.075, 6.55, 21.638], [5.649, 4.801, 23.457], [6.666, 1.281, 19.429], [1.39, 4.947, 19.27], [4.212, 4.801, 21.928], [5.647, 1.3, 23.458], [2.794, 3.047, 21.445], [2.84, 1.303, 23.408], [3.856, 4.801, 19.812], [8.045, 3.055, 21.448], [1.491, 8.257, 19.257], [5.327, 10.052, 21.639], [4.049, 5.285, 15.909], [8.057, 6.881, 15.875], [8.813, 1.84, 12.817], [3.171, 3.045, 15.61], [3.884, 9.826, 17.937], [6.969, 4.901, 15.91], [1.381, 1.266, 19.646], [6.406, 9.971, 17.598], [0.764, 5.444, 14.585], [8.171, 3.352, 15.814], [1.84, 3.698, 13.72], [9.54, 8.27, 11.966], [4.104, 3.112, 17.748], [9.783, 10.111, 13.289], [6.673, 0.107, 15.316], [9.481, 6.597, 13.88], [4.98, 2.399, 12.654], [6.747, 8.365, 14.569]]}, "run_times": ["melt and quench of 2 cells with the learned potential PET-MAD, 64 runs (162 atoms): 1,901 to 6,134 s each on 4 vCPUs (AMD EPYC, Intel Xeon).", "r²SCAN relaxation, 128 runs (162 atoms): 123 to 1,045 s each on 16 vCPUs (AMD EPYC, Intel Xeon).", "HSE06 single point, 4 runs (162 atoms): 644 to 1,051 s each on 16 vCPUs (Intel Xeon)."]}